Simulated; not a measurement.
{"series": "A film of a tetragonal (P4mm) perovskite-type crystal (001), 17 cation planes thick, ending in AO, at the polar bulk's lattice, between Pt(001) electrodes", "what_changes": "the film", "about": "These values are gathered from the members' own records, and the series may have further members that aren't given here. A pair of members is compared in the methods that have both. The methods disagree on it if two put it in opposite orders, each by more than any stated margin, and it's otherwise too close to tell if one is within that margin. Signs are counted likewise. A percentage is null where the mean size is within the margin. Agreement between methods doesn't show that they're right.", "quantities": [{"quantity": "the electron barrier at the top electrode, with the polarisation pointing towards it, with HSE06's band edges, in eV", "methods_and_checks": ["Each is a shorted, periodic stack at 0 K, relaxed in r²SCAN+rVV10 in VASP from one domain, with interfaces that the learned potential PET-MAD proposed. The other methods are single points on that structure. The electrodes are strained onto the film, by amounts and in cells that can differ between members. An alloy is one ordered arrangement. A stack with an electrode of pure Fe, Co or Ni has collinear spin, and any other has no spin, even if it's magnetic. A barrier is the distance from the Fermi level to the film's band edge, extrapolated to its outermost cations along the straight line of the electrostatic potential at its middle's atoms, whose slope is the field. In a polar (001) fluorite that line is fitted with a tail from each face, which falls to 31% a plane, so its field is the one that the middle would have without the faces' distortions. The values with HSE06's edges are r²SCAN+rVV10's, moved by HSE06's shift of the edge in the film's bulk, so for one bulk their changes are r²SCAN+rVV10's own. These ideal interfaces miss our marks against measured ones, which are rough, oxidised and full of defects. Our 52 barriers with HSE06's edges are a mean of 0.6 eV (28%) off, counting three that we couldn't calculate as wholly wrong, and their changes between electrodes 0.47 eV (94%), with 71% of signs right. In GaN the Fermi level always came out too near the valence band, by up to 1.2 eV. In our own tests, HSE06 in the whole stack differed from its edges alone by a mean of 0.15 eV, and by up to 0.7 (25%). An electrode twice as thick moved two stacks' barriers by up to 0.07 eV (3%), and Quantum ESPRESSO matched VASP's PBEsol barriers to a mean of 0.01 eV (under 1%). Faces of nearly the same energy can have very different barriers, and the search can miss a lower one. Between HfO₂, Hf₀.₅Zr₀.₅O₂ and ZrO₂ on one electrode, beyond the usual shift between those films, 30% of the barriers differed by over 0.25 eV (14% of their mean), and the worst by 2.5 eV, which can reverse the change on switching. So such a difference may come from the face that was found, and not from the film or electrode."], "members": [{"member": "BaTiO₃", "note": "Its cell has 16 Å², with an electrode strained by up to 1%.", "HSE06's edges on r²SCAN+rVV10's line-up": 1.45}, {"member": "KNbO₃", "note": "Its cell has 16 Å², with an electrode strained by up to 1%. It has doubts on a band edge that may pin a lower method.", "HSE06's edges on r²SCAN+rVV10's line-up": 0.63}, {"member": "PbTiO₃", "note": "Its cell has 15 Å², with an electrode strained by up to 1%.", "HSE06's edges on r²SCAN+rVV10's line-up": 1.43}, {"member": "PbZr₀.₅Ti₀.₅O₃", "note": "Its cell has 32 Å², with an electrode strained by up to 1%. Symmetry holds its faces, which may be at a saddle point.", "HSE06's edges on r²SCAN+rVV10's line-up": 1.78}]}, {"quantity": "the electron barrier at the top electrode, with the polarisation pointing towards it, in eV", "methods_and_checks": ["Each is a shorted, periodic stack at 0 K, relaxed in r²SCAN+rVV10 in VASP from one domain, with interfaces that the learned potential PET-MAD proposed. The other methods are single points on that structure. The electrodes are strained onto the film, by amounts and in cells that can differ between members. An alloy is one ordered arrangement. A stack with an electrode of pure Fe, Co or Ni has collinear spin, and any other has no spin, even if it's magnetic. A barrier is the distance from the Fermi level to the film's band edge, extrapolated to its outermost cations along the straight line of the electrostatic potential at its middle's atoms, whose slope is the field. In a polar (001) fluorite that line is fitted with a tail from each face, which falls to 31% a plane, so its field is the one that the middle would have without the faces' distortions. These ideal interfaces miss our marks against measured ones, which are rough, oxidised and full of defects. Our 52 barriers with HSE06's edges are a mean of 0.6 eV (28%) off, counting three that we couldn't calculate as wholly wrong, and their changes between electrodes 0.47 eV (94%), with 71% of signs right. In GaN the Fermi level always came out too near the valence band, by up to 1.2 eV. In our own tests, HSE06 in the whole stack differed from its edges alone by a mean of 0.15 eV, and by up to 0.7 (25%). An electrode twice as thick moved two stacks' barriers by up to 0.07 eV (3%), and Quantum ESPRESSO matched VASP's PBEsol barriers to a mean of 0.01 eV (under 1%). Faces of nearly the same energy can have very different barriers, and the search can miss a lower one. Between HfO₂, Hf₀.₅Zr₀.₅O₂ and ZrO₂ on one electrode, beyond the usual shift between those films, 30% of the barriers differed by over 0.25 eV (14% of their mean), and the worst by 2.5 eV, which can reverse the change on switching. So such a difference may come from the face that was found, and not from the film or electrode."], "members": [{"member": "BaTiO₃", "note": "Its cell has 16 Å², with an electrode strained by up to 1%.", "r²SCAN+rVV10": 1.06, "PBEsol": 0.87, "LDA": 0.78, "RPBE": 0.9, "TASK": 1.27}, {"member": "KNbO₃", "note": "Its cell has 16 Å², with an electrode strained by up to 1%. It has doubts on a band edge that may pin a lower method.", "r²SCAN+rVV10": 0.41, "PBEsol": 0.23, "LDA": 0.21, "RPBE": 0.27, "TASK": 0.63}, {"member": "PbTiO₃", "note": "Its cell has 15 Å², with an electrode strained by up to 1%.", "r²SCAN+rVV10": 0.91, "PBEsol": 0.72, "LDA": 0.65, "RPBE": 0.74, "TASK": 1.09}, {"member": "PbZr₀.₅Ti₀.₅O₃", "note": "Its cell has 32 Å², with an electrode strained by up to 1%. Symmetry holds its faces, which may be at a saddle point.", "r²SCAN+rVV10": 1.47, "PBEsol": 1.22, "LDA": 1.15, "RPBE": 1.25, "TASK": 1.76}], "agreement": {"margin": 0.05, "all methods": {"on_each_member's_sign": {"agree": 4, "disagree": 0}, "on_each_pair's_order": {"agree": 6, "disagree": 0}}, "PBEsol against r²SCAN+rVV10": {"on_each_member's_sign": {"agree": 4, "disagree": 0}, "on_each_pair's_order": {"agree": 6, "disagree": 0}, "mean_difference": -0.203, "mean_absolute_difference_as_percent_of_the_mean_size": 21.0, "mean_absolute_difference_in_changes_between_members_as_percent_of_their_mean_size": 6.3}, "LDA against r²SCAN+rVV10": {"on_each_member's_sign": {"agree": 4, "disagree": 0}, "on_each_pair's_order": {"agree": 6, "disagree": 0}, "mean_difference": -0.265, "mean_absolute_difference_as_percent_of_the_mean_size": 27.5, "mean_absolute_difference_in_changes_between_members_as_percent_of_their_mean_size": 11.4}, "RPBE against r²SCAN+rVV10": {"on_each_member's_sign": {"agree": 4, "disagree": 0}, "on_each_pair's_order": {"agree": 6, "disagree": 0}, "mean_difference": -0.172, "mean_absolute_difference_as_percent_of_the_mean_size": 17.9, "mean_absolute_difference_in_changes_between_members_as_percent_of_their_mean_size": 7.5}, "TASK against r²SCAN+rVV10": {"on_each_member's_sign": {"agree": 4, "disagree": 0}, "on_each_pair's_order": {"agree": 6, "disagree": 0}, "mean_difference": 0.225, "mean_absolute_difference_as_percent_of_the_mean_size": 23.4, "mean_absolute_difference_in_changes_between_members_as_percent_of_their_mean_size": 10.2}}}, {"quantity": "the electron barrier at the top electrode, with the polarisation pointing away from it, with HSE06's band edges, in eV", "methods_and_checks": ["Each is a shorted, periodic stack at 0 K, relaxed in r²SCAN+rVV10 in VASP from one domain, with interfaces that the learned potential PET-MAD proposed. The other methods are single points on that structure. The electrodes are strained onto the film, by amounts and in cells that can differ between members. An alloy is one ordered arrangement. A stack with an electrode of pure Fe, Co or Ni has collinear spin, and any other has no spin, even if it's magnetic. A barrier is the distance from the Fermi level to the film's band edge, extrapolated to its outermost cations along the straight line of the electrostatic potential at its middle's atoms, whose slope is the field. In a polar (001) fluorite that line is fitted with a tail from each face, which falls to 31% a plane, so its field is the one that the middle would have without the faces' distortions. The values with HSE06's edges are r²SCAN+rVV10's, moved by HSE06's shift of the edge in the film's bulk, so for one bulk their changes are r²SCAN+rVV10's own. These ideal interfaces miss our marks against measured ones, which are rough, oxidised and full of defects. Our 52 barriers with HSE06's edges are a mean of 0.6 eV (28%) off, counting three that we couldn't calculate as wholly wrong, and their changes between electrodes 0.47 eV (94%), with 71% of signs right. In GaN the Fermi level always came out too near the valence band, by up to 1.2 eV. In our own tests, HSE06 in the whole stack differed from its edges alone by a mean of 0.15 eV, and by up to 0.7 (25%). An electrode twice as thick moved two stacks' barriers by up to 0.07 eV (3%), and Quantum ESPRESSO matched VASP's PBEsol barriers to a mean of 0.01 eV (under 1%). Faces of nearly the same energy can have very different barriers, and the search can miss a lower one. Between HfO₂, Hf₀.₅Zr₀.₅O₂ and ZrO₂ on one electrode, beyond the usual shift between those films, 30% of the barriers differed by over 0.25 eV (14% of their mean), and the worst by 2.5 eV, which can reverse the change on switching. So such a difference may come from the face that was found, and not from the film or electrode."], "members": [{"member": "BaTiO₃", "note": "Its cell has 16 Å², with an electrode strained by up to 1%.", "HSE06's edges on r²SCAN+rVV10's line-up": 0.99}, {"member": "KNbO₃", "note": "Its cell has 16 Å², with an electrode strained by up to 1%. It has doubts on a band edge that may pin a lower method.", "HSE06's edges on r²SCAN+rVV10's line-up": 1.5}, {"member": "PbTiO₃", "note": "Its cell has 15 Å², with an electrode strained by up to 1%.", "HSE06's edges on r²SCAN+rVV10's line-up": 1.83}, {"member": "PbZr₀.₅Ti₀.₅O₃", "note": "Its cell has 32 Å², with an electrode strained by up to 1%. Symmetry holds its faces, which may be at a saddle point.", "HSE06's edges on r²SCAN+rVV10's line-up": 2.24}]}, {"quantity": "the electron barrier at the top electrode, with the polarisation pointing away from it, in eV", "methods_and_checks": ["Each is a shorted, periodic stack at 0 K, relaxed in r²SCAN+rVV10 in VASP from one domain, with interfaces that the learned potential PET-MAD proposed. The other methods are single points on that structure. The electrodes are strained onto the film, by amounts and in cells that can differ between members. An alloy is one ordered arrangement. A stack with an electrode of pure Fe, Co or Ni has collinear spin, and any other has no spin, even if it's magnetic. A barrier is the distance from the Fermi level to the film's band edge, extrapolated to its outermost cations along the straight line of the electrostatic potential at its middle's atoms, whose slope is the field. In a polar (001) fluorite that line is fitted with a tail from each face, which falls to 31% a plane, so its field is the one that the middle would have without the faces' distortions. These ideal interfaces miss our marks against measured ones, which are rough, oxidised and full of defects. Our 52 barriers with HSE06's edges are a mean of 0.6 eV (28%) off, counting three that we couldn't calculate as wholly wrong, and their changes between electrodes 0.47 eV (94%), with 71% of signs right. In GaN the Fermi level always came out too near the valence band, by up to 1.2 eV. In our own tests, HSE06 in the whole stack differed from its edges alone by a mean of 0.15 eV, and by up to 0.7 (25%). An electrode twice as thick moved two stacks' barriers by up to 0.07 eV (3%), and Quantum ESPRESSO matched VASP's PBEsol barriers to a mean of 0.01 eV (under 1%). Faces of nearly the same energy can have very different barriers, and the search can miss a lower one. Between HfO₂, Hf₀.₅Zr₀.₅O₂ and ZrO₂ on one electrode, beyond the usual shift between those films, 30% of the barriers differed by over 0.25 eV (14% of their mean), and the worst by 2.5 eV, which can reverse the change on switching. So such a difference may come from the face that was found, and not from the film or electrode."], "members": [{"member": "BaTiO₃", "note": "Its cell has 16 Å², with an electrode strained by up to 1%.", "r²SCAN+rVV10": 0.6, "LDA": 0.42, "RPBE": 0.51, "TASK": 0.76}, {"member": "KNbO₃", "note": "Its cell has 16 Å², with an electrode strained by up to 1%. It has doubts on a band edge that may pin a lower method.", "r²SCAN+rVV10": 1.28, "PBEsol": 0.99, "LDA": 0.97, "RPBE": 1.05, "TASK": 1.57}, {"member": "PbTiO₃", "note": "Its cell has 15 Å², with an electrode strained by up to 1%.", "r²SCAN+rVV10": 1.31, "PBEsol": 1.09, "LDA": 1.05, "RPBE": 1.14, "TASK": 1.6}, {"member": "PbZr₀.₅Ti₀.₅O₃", "note": "Its cell has 32 Å², with an electrode strained by up to 1%. Symmetry holds its faces, which may be at a saddle point.", "r²SCAN+rVV10": 1.94, "PBEsol": 1.65, "LDA": 1.61, "RPBE": 1.71, "TASK": 2.31}]}, {"quantity": "the upward polarisation in the film's middle, as a share of the bulk's at the same strain, after relaxing from the upward state", "methods_and_checks": ["Each is a shorted, periodic stack at 0 K, relaxed in r²SCAN+rVV10 in VASP from one domain, with interfaces that the learned potential PET-MAD proposed. The other methods are single points on that structure. The electrodes are strained onto the film, by amounts and in cells that can differ between members. An alloy is one ordered arrangement. A stack with an electrode of pure Fe, Co or Ni has collinear spin, and any other has no spin, even if it's magnetic. The barriers' changes on switching also miss our mark. Eight are a mean of 0.7 eV (130%) from measured ones, which is worse than guessing no change. SrRuO₃'s screening length on BaTiO₃ is 2.1 and 3.4 times two measured ones. An electrode twice as thick moved two stacks' changes by 0.05 eV (14 and 10%). Faces of nearly the same energy can have very different barriers, and the search can miss a lower one. Between HfO₂, Hf₀.₅Zr₀.₅O₂ and ZrO₂ on one electrode, beyond the usual shift between those films, 30% of the barriers differed by over 0.25 eV (14% of their mean), and the worst by 2.5 eV, which can reverse the change on switching. So such a difference may come from the face that was found, and not from the film or electrode."], "members": [{"member": "BaTiO₃", "note": "Its cell has 16 Å², with an electrode strained by up to 1%.", "r²SCAN+rVV10": 1.11}, {"member": "KNbO₃", "note": "Its cell has 16 Å², with an electrode strained by up to 1%. It has doubts on a band edge that may pin a lower method.", "r²SCAN+rVV10": 0.73}, {"member": "PbTiO₃", "note": "Its cell has 15 Å², with an electrode strained by up to 1%.", "r²SCAN+rVV10": 0.97}, {"member": "PbZr₀.₅Ti₀.₅O₃", "note": "Its cell has 32 Å², with an electrode strained by up to 1%. Symmetry holds its faces, which may be at a saddle point.", "r²SCAN+rVV10": 0.97}]}, {"quantity": "the top electrode's electron barrier with the polarisation pointing away from it, less that with it pointing towards it, in eV", "methods_and_checks": ["Each is a shorted, periodic stack at 0 K, relaxed in r²SCAN+rVV10 in VASP from one domain, with interfaces that the learned potential PET-MAD proposed. The other methods are single points on that structure. The electrodes are strained onto the film, by amounts and in cells that can differ between members. An alloy is one ordered arrangement. A stack with an electrode of pure Fe, Co or Ni has collinear spin, and any other has no spin, even if it's magnetic. A barrier is the distance from the Fermi level to the film's band edge, extrapolated to its outermost cations along the straight line of the electrostatic potential at its middle's atoms, whose slope is the field. In a polar (001) fluorite that line is fitted with a tail from each face, which falls to 31% a plane, so its field is the one that the middle would have without the faces' distortions. A cubic electrode on a perovskite starts from one registry in both polarities, and otherwise each polarity has its own lowest interfaces. A change in their bonding can outweigh the imperfect screening, and reverse the sign. The barriers' changes on switching also miss our mark. Eight are a mean of 0.7 eV (130%) from measured ones, which is worse than guessing no change. SrRuO₃'s screening length on BaTiO₃ is 2.1 and 3.4 times two measured ones. An electrode twice as thick moved two stacks' changes by 0.05 eV (14 and 10%). Faces of nearly the same energy can have very different barriers, and the search can miss a lower one. Between HfO₂, Hf₀.₅Zr₀.₅O₂ and ZrO₂ on one electrode, beyond the usual shift between those films, 30% of the barriers differed by over 0.25 eV (14% of their mean), and the worst by 2.5 eV, which can reverse the change on switching. So such a difference may come from the face that was found, and not from the film or electrode."], "members": [{"member": "BaTiO₃", "note": "Its cell has 16 Å², with an electrode strained by up to 1%.", "r²SCAN+rVV10": -0.45, "PBEsol": -0.4, "LDA": -0.36, "RPBE": -0.4, "TASK": -0.51}, {"member": "KNbO₃", "note": "Its cell has 16 Å², with an electrode strained by up to 1%. It has doubts on a band edge that may pin a lower method.", "r²SCAN+rVV10": 0.87, "PBEsol": 0.76, "LDA": 0.76, "RPBE": 0.78, "TASK": 0.94}, {"member": "PbTiO₃", "note": "Its cell has 15 Å², with an electrode strained by up to 1%.", "r²SCAN+rVV10": 0.4, "PBEsol": 0.37, "LDA": 0.39, "RPBE": 0.4, "TASK": 0.51}, {"member": "PbZr₀.₅Ti₀.₅O₃", "note": "Its cell has 32 Å², with an electrode strained by up to 1%. Symmetry holds its faces, which may be at a saddle point."}]}, {"quantity": "the top electrode's effective screening length, in Å", "methods_and_checks": ["Each is a shorted, periodic stack at 0 K, relaxed in r²SCAN+rVV10 in VASP from one domain, with interfaces that the learned potential PET-MAD proposed. The other methods are single points on that structure. The electrodes are strained onto the film, by amounts and in cells that can differ between members. An alloy is one ordered arrangement. A stack with an electrode of pure Fe, Co or Ni has collinear spin, and any other has no spin, even if it's magnetic. A barrier is the distance from the Fermi level to the film's band edge, extrapolated to its outermost cations along the straight line of the electrostatic potential at its middle's atoms, whose slope is the field. In a polar (001) fluorite that line is fitted with a tail from each face, which falls to 31% a plane, so its field is the one that the middle would have without the faces' distortions. The effective screening length is ε₀ times the barrier's change on switching, over the displacement field's. A cubic electrode on a perovskite starts from one registry in both polarities, and otherwise each polarity has its own lowest interfaces. A change in their bonding can outweigh the imperfect screening, and reverse the sign. The barriers' changes on switching also miss our mark. Eight are a mean of 0.7 eV (130%) from measured ones, which is worse than guessing no change. SrRuO₃'s screening length on BaTiO₃ is 2.1 and 3.4 times two measured ones. An electrode twice as thick moved two stacks' changes by 0.05 eV (14 and 10%). Faces of nearly the same energy can have very different barriers, and the search can miss a lower one. Between HfO₂, Hf₀.₅Zr₀.₅O₂ and ZrO₂ on one electrode, beyond the usual shift between those films, 30% of the barriers differed by over 0.25 eV (14% of their mean), and the worst by 2.5 eV, which can reverse the change on switching. So such a difference may come from the face that was found, and not from the film or electrode."], "members": [{"member": "BaTiO₃", "note": "Its cell has 16 Å², with an electrode strained by up to 1%.", "r²SCAN+rVV10": -0.051}, {"member": "KNbO₃", "note": "Its cell has 16 Å², with an electrode strained by up to 1%. It has doubts on a band edge that may pin a lower method.", "r²SCAN+rVV10": 0.147}, {"member": "PbTiO₃", "note": "Its cell has 15 Å², with an electrode strained by up to 1%.", "r²SCAN+rVV10": 0.02}, {"member": "PbZr₀.₅Ti₀.₅O₃", "note": "Its cell has 32 Å², with an electrode strained by up to 1%. Symmetry holds its faces, which may be at a saddle point."}]}, {"quantity": "the field along the polarisation, in MV/cm", "methods_and_checks": ["Each is a shorted, periodic stack at 0 K, relaxed in r²SCAN+rVV10 in VASP from one domain, with interfaces that the learned potential PET-MAD proposed. The other methods are single points on that structure. The electrodes are strained onto the film, by amounts and in cells that can differ between members. An alloy is one ordered arrangement. A stack with an electrode of pure Fe, Co or Ni has collinear spin, and any other has no spin, even if it's magnetic. A barrier is the distance from the Fermi level to the film's band edge, extrapolated to its outermost cations along the straight line of the electrostatic potential at its middle's atoms, whose slope is the field. In a polar (001) fluorite that line is fitted with a tail from each face, which falls to 31% a plane, so its field is the one that the middle would have without the faces' distortions. A cubic electrode on a perovskite starts from one registry in both polarities, and otherwise each polarity has its own lowest interfaces. A change in their bonding can outweigh the imperfect screening, and reverse the sign. The barriers' changes on switching also miss our mark. Eight are a mean of 0.7 eV (130%) from measured ones, which is worse than guessing no change. SrRuO₃'s screening length on BaTiO₃ is 2.1 and 3.4 times two measured ones. An electrode twice as thick moved two stacks' changes by 0.05 eV (14 and 10%). Faces of nearly the same energy can have very different barriers, and the search can miss a lower one. Between HfO₂, Hf₀.₅Zr₀.₅O₂ and ZrO₂ on one electrode, beyond the usual shift between those films, 30% of the barriers differed by over 0.25 eV (14% of their mean), and the worst by 2.5 eV, which can reverse the change on switching. So such a difference may come from the face that was found, and not from the film or electrode."], "members": [{"member": "BaTiO₃", "note": "Its cell has 16 Å², with an electrode strained by up to 1%.", "r²SCAN+rVV10": 1.39, "PBEsol": 1.24, "LDA": 1.09, "RPBE": 1.22, "TASK": 1.56}, {"member": "KNbO₃", "note": "Its cell has 16 Å², with an electrode strained by up to 1%. It has doubts on a band edge that may pin a lower method.", "r²SCAN+rVV10": -2.74, "PBEsol": -2.39, "LDA": -2.41, "RPBE": -2.46, "TASK": -2.96}, {"member": "PbTiO₃", "note": "Its cell has 15 Å², with an electrode strained by up to 1%.", "r²SCAN+rVV10": -1.2, "PBEsol": -1.11, "LDA": -1.18, "RPBE": -1.2, "TASK": -1.53}, {"member": "PbZr₀.₅Ti₀.₅O₃", "note": "Its cell has 32 Å², with an electrode strained by up to 1%. Symmetry holds its faces, which may be at a saddle point."}]}]}